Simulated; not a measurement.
{"formula": "IrSbTe", "space_group": "P2_13", "property": "point defect", "of": {"defect": "interstitial H"}, "method": {"name": "r²SCAN supercell at one k-point, searched from several starting structures in PBEsol, corrected for its size, and set against HSE06's band edges", "program": "VASP 6.6.1, with our DFT code for the band edges and the permittivity, and pydefect 0.10.1 for the correction", "known_error": "Hydrogen's levels were 0.07 eV from measured ones on average in eight semiconductors; formation energies were 0.5 eV off for Schottky and Frenkel pairs, nearly all in halides, and a like calculation of neutral oxygen vacancies was 0.8 eV off."}, "notes": ["This method can miss carriers that trap themselves on low-spin Co in its oxides, so it may miss one on Ir here, and a shallow level may in truth be deep.", "H₂ is taken as no richer than at 1000 K and 1 bar, and all else is at 0 K.", "Only its likeliest places were calculated, so a lower one may have been missed. Only the nearest neighbours are listed, so longer bonds may be left out."], "caution": "Some of these results are doubtful; see the notes after them.", "values": {"host_band_gap_eV": 1.26, "stable_charges": [1, 0], "transition_levels": [{"charges": "+1/0", "above_valence_band_eV": 1.23, "below_conduction_band_eV": 0.03, "kind": "shallow donor"}], "formation_energy_with_fermi_level_at_valence_band_top_eV": {"+1": 0.52, "0": 1.75, "-1": 3.1}, "formation_energy_with_fermi_level_in_mid_gap_eV": 1.15, "growth_for_these_energies": {"favours_the_defect": "most", "chemical_potentials_from_elements_at_0_K_eV": {"H": -0.71}, "in_equilibrium_with": ["H₂ gas at 1000 K and 1 bar"]}}, "structure": {"cell": {"a": 6.448}, "sites": [["Ir", "4a", 0.0021, 0.0021, 0.0021], ["Sb", "4a", 0.6268, 0.6268, 0.6268], ["Te", "4a", 0.3749, 0.3749, 0.3749]], "relaxed_in": "r²SCAN", "starting_structure": "a calculated one from the Materials Project"}, "ground_state": {"method": "r²SCAN", "program": "our DFT code", "energy_above_hull_meV_per_atom": 0, "magnetic_order": "none"}, "notes_on_the_results": {"notes": ["Charges from +1 to −1 were calculated, in a supercell of 48 atoms whose images lie 11.2 Å apart. There, at one mean-value k-point, away from Γ, VASP relaxed 13 defect structures with PBEsol, and then, with r²SCAN, the best at each charge that the defect held. A relaxation stops, often at its first step in the second functional, once it is predicted to gain under 4 meV more in the first or 8 meV in the second, and that gain is counted. One that runs out of steps may have up to 50 meV left. The size correction (after Kumagai and Oba) uses a static permittivity of 23.", "Aligned by the mean electrostatic potential, HSE06's valence-band top lies 0.24 eV below r²SCAN's, and its conduction-band bottom 0.09 eV above r²SCAN's, whose gap is 0.93 eV with the supercell's settings. These values leave out spin–orbit coupling, which narrows the ground state's gap by 0.03 eV. Unless it is said below, a deep level stays put while those edges move, so its depth changes by that edge's shift.", "The level (+1/0) is shallow: no deeper state of its electron was found by a search that began in PBEsol, and a hydrogen-like model with a calculated band mass of 1.1 free-electron masses binds it by roughly 0.028 eV. No negative state was found to be stable in the gap (though the crossing (+1/−1) lies only 0.03 eV inside the conduction band).", "At a charge of +1, it has 1 Ir at 1.59 Å.", "At a charge of −1 it or the atoms near it can rearrange, but the best such structure that was found misses being stable by 0.08 eV where it comes nearest: it has 1 Sb at 1.89 Å and 1 Ir at 2.10 Å.", "Another form of this crystal is 4 meV per atom lower, so this one may be unstable to a distortion that this supercell can't hold.", "The remaining notes are on the crystal's structure and ground state.", "Without spin–orbit coupling, a narrow gap in r²SCAN of a compound of Sb, Te, Hg or Tl can be too wide as well as too narrow."]}, "run_times": {"this_property": ["Our DFT code, r²SCAN single point (12 atoms, 32 k-points): 9 s on 4 vCPUs (AMD EPYC).", "Our DFT code, HSE06 single point with band energies (12 atoms, 54 k-points, bands at 3 k-points): 92 s on 16 vCPUs (AMD EPYC).", "Our DFT code, r²SCAN single point with band energies (12 atoms, 5×5×5 k-mesh, bands at 4 k-points): 13 s on 4 vCPUs (AMD EPYC).", "Our DFT code, r²SCAN DFPT Γ-point phonons, permittivity and Born charges with their ground state (12 atoms, 5×5×5 k-mesh, further k-points of its own for the field's response): 53 s on 16 vCPUs (AMD EPYC).", "pydefect, finite-size charge corrections, 13 runs: 2 to 3 s each on 4 vCPUs (AMD EPYC), summing to 36 s.", "Its runs, timed or not, include those on the perfect crystal, and any on an element, but not those behind its hull of competing phases."]}}